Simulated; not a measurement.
{"formula": "MgMnHfS4", "space_group": "Imma", "property": "electronic permittivity and Born charges", "method": {"name": "HSE06 perturbation theory, with the ions held, on the structure from r²SCAN, in its magnetic order", "program": "dft", "known_error": "In our tests of HSE06 on 15 magnetic insulators, beside four in which it gave no value or didn't finish, the electronic permittivity was typically 6% from the measured one, and no crystal's mean error was much over 10%, except in two compounds of Eu, whose values were 20 and 51% too high."}, "notes": ["The indices and the reflectance, at normal incidence, hold well below the gap and above the vibrations, and the polarisability is by Clausius and Mossotti's relation. A single permittivity is a mean over directions, and the single index and the reflectance follow from the mean electronic permittivity. The principal indices are listed lowest first, and the birefringence is their spread.", "Tensors have x along a and y in the plane of a and b, and a Born tensor is that of the atom at its site's listed position, with a row for each direction of the field. An element's sites are numbered in the structure's order.", "The structure's stability wasn't tested in HSE06.", "The values leave out spin–orbit coupling.", "The remaining notes are on the crystal's structure and ground state.", "r²SCAN can choose the wrong magnetic order, or give one to a crystal that really has none."], "caution": "Some of these results are doubtful; see the notes after them.", "structure": {"cell": {"a": 7.431, "b": 7.496, "c": 10.738}, "sites": [["Mg", "4e", 0, 0.25, 0.6403], ["Mn", "4c", 0.25, 0.25, 0.25], ["Hf", "4a", 0, 0, 0], ["S", "8h", 0, 0.0189, 0.2354], ["S", "8i", 0.2361, 0.25, 0.0016]], "relaxed_in": "r²SCAN", "starting_structure": "a calculated one from the Alexandria database"}, "values": {"electronic_permittivity": 5.76, "refractive_index": 2.4, "principal_refractive_indices": [2.293, 2.415, 2.49], "birefringence": 0.197, "reflectance_below_the_gap": 0.17, "electronic_polarisability_Å3_per_formula_unit": 21.9, "electronic_permittivity_tensor": [[5.26, 0, 0], [0, 6.2, 0], [0, 0, 5.83]], "born_charges_e": [{"site": "Mg", "mean": 2.43, "tensor": [[2.61, 0, 0], [0, 2.19, 0], [0, 0, 2.49]]}, {"site": "Mn", "mean": 2.28, "tensor": [[2.52, 0, 0.9], [0, 2.09, 0], [1.11, 0, 2.23]]}, {"site": "Hf", "mean": 4.91, "tensor": [[3.15, 0, 0], [0, 6.48, 0.97], [0, 0.7, 5.1]]}, {"site": "S1", "mean": -2.32, "tensor": [[-1.67, 0, 0], [0, -2.2, 0], [0, 0.05, -3.09]]}, {"site": "S2", "mean": -2.49, "tensor": [[-2.47, 0, 0.18], [0, -3.18, 0], [0.22, 0, -1.82]]}]}, "ground_state": {"method": "r²SCAN", "program": "dft", "energy_above_hull_meV_per_atom": 44, "magnetic_order": "antiferromagnetic"}, "notes_on_the_results": {"notes": ["Those differ slightly, which adds to the error of any difference between the runs, and can by itself fail a check.", "The field's first k-mesh was too coarse, so HSE06's response is from a finer one.", "Where the gap without exact exchange is narrow or closed, as it is here, HSE06's electronic permittivity can be far off.", "The remaining notes are on the crystal's structure and ground state.", "Without a U, the gap in r²SCAN of a compound with moments on an open d shell can be several times too narrow."]}, "run_times": {"this_property": ["HSE06 single point (28 atoms, 18 k-points, spin-polarised): 2.7 min on 16 vCPUs (Intel Xeon).", "HSE06 DFPT permittivity and Born charges with their ground state (28 atoms, 18 k-points, spin-polarised): 67 min on 32 vCPUs (Intel Xeon).", "PBEsol+U single point (28 atoms, 3×3×3 k-mesh, spin-polarised): 33 s on 4 vCPUs (Intel Xeon).", "PBEsol+U single point (28 atoms, 72 k-points, spin-polarised): 30 s on 16 vCPUs (Intel Xeon).", "PBEsol+U single point with band energies, 2 runs (28 atoms, 72 k-points, spin-polarised): 33 s (bands at 4 k-points) and 38 s (bands at 72 k-points) on 16 vCPUs (Intel Xeon).", "HSE06 DFPT permittivity and Born charges with their ground state (28 atoms, 64 k-points, further k-points of its own for the field's response, spin-polarised): 1.9 h on 32 vCPUs (Intel Xeon).", "Together these used 98 vCPU-hours."]}}